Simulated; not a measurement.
{"formula": "MnBrCl2", "space_group": "C2/m", "property": "magnetic ground state among collinear orders", "method": {"name": "r²SCAN+U+rVV10 (U = 1.7 eV on Mn)", "program": "dft", "known_error": "On oxides and halides with a U in our tests, it told rightly whether a magnet has a net moment or is an antiferromagnet in 158 of 184, missed measured ordered moments by 0.3 μB on average, and gave an order to 10 of 11 that really have none. Its competing phases and elements may have used any of our builds. Put on one zero, their energies agreed within 0.13 meV per atom in nine of ten, but about one magnetic run in fifty ended in another state."}, "notes": ["The moments are spins alone, and a site's is that within a sphere whose radius is about 0.4 of its atom's shortest bond.", "In our tests on five chlorides and bromides, the gap in r²SCAN with a U was up to 1.5 eV too narrow."], "caution": "Some of these results are doubtful; see the notes after them.", "values": {"magnetic_order": "antiferromagnetic", "kind_of_order_is_decided_in_this_method": true, "net_moment_μB_per_formula_unit": 0.0, "site_moments_μB": {"Mn": [3.79, -3.79], "Cl": [0.07, -0.07]}, "list_of_orders": [{"order": "the ground state's order (spins opposed in all of the Mn–Mn pairs at 3.56 Å, all at 3.66 Å and none at 6.01 Å)", "energy_meV_per_magnetic_atom": -9.9}, {"order": "spins opposed in all of the Mn–Mn pairs at 3.56 Å, all at 3.66 Å and all at 6.01 Å", "energy_meV_per_magnetic_atom": -9.6}, {"order": "spins opposed in half of the Mn–Mn pairs at 3.56 Å, all at 3.66 Å and all at 6.01 Å", "energy_meV_per_magnetic_atom": -5.9}, {"order": "spins opposed in all of the Mn–Mn pairs at 3.56 Å, none at 3.66 Å and all at 6.01 Å", "energy_meV_per_magnetic_atom": -5.9}, {"order": "parallel spins", "energy_meV_per_magnetic_atom": 0}]}, "structure": {"cell": {"a": 6.398, "b": 10.441, "c": 6.03, "beta": 97.39}, "sites": [["Mn", "4g", 0, 0.1746, 0], ["Br", "4i", 0.1615, 0, 0.2461], ["Cl", "8j", 0.178, 0.3233, 0.228]], "relaxed_in": "r²SCAN+U+rVV10 (U = 1.7 eV on Mn)", "starting_structure": "a calculated one, made by putting other elements into a structure from the Materials Project or the Crystallography Open Database and relaxing it with the learned potential PET-OMat"}, "ground_state": {"method": "r²SCAN+U+rVV10", "program": "dft", "energy_above_hull_meV_per_atom": 99}, "notes_on_the_results": {"notes": ["By their coarse meshes of k-points, the list's energies can be several meV off.", "Spins are opposed in all of the Mn–Mn pairs at 3.57 Å and in all at 3.65 Å. The spins form alternating (110) layers, 1.9 to 3.5 Å apart.", "This is the lowest state found from 17 collinear starts. The list's distances and energies, per Mn, are from rougher runs with fewer k-points, on the structure relaxed from parallel spins. With the two compared states relaxed and with the full k-points, this state lies 10.7 meV per Mn below parallel spins. The list leaves out further states, from −5.3 up.", "The electrons with a U may settle in several states, and this is the lowest that a search found in this cell."]}}